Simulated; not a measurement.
{"material": "amorphous SiO₂/largely crystalline HfO₂ with an oxide layer of 50% Dy and 50% Sm", "family": "dipole layers between amorphous silica and largely crystalline hafnia", "design": {"dopant": "Dy", "codopant": "Sm", "share": 50}, "added_cations_1e14_per_cm2": {"Dy": 3.63, "Sm": 3.63}, "method": "Learned potentials made this structure. NEP89 quenched the two films, and PET-MAD relaxed them, and then, with every mass set to 25 u, melted the middle of the stack at 5000 K, held it at 3200 K for 4.5 ps, cooled it to 1400 K in 9 ps and then to 100 K, and relaxed it. r²SCAN in our DFT code at 500 eV (PAW, Γ point, dipole correction) then relaxed it for up to 12 steps, towards 0.12 eV/Å. Atoms tagged 0 stayed where the potentials put them, and those tagged 2 moved as one body. The undoped stacks' and crystalline oxides' values were calculated beforehand in our DFT code, with the same PAW files. A threshold shift is the vacuum step of a blank, which is the same stack with a layer of HfO₂, less this stack's. The learned potential is poor for open 4f shells, so it melted Y in place of Dy, and only the DFT relaxation tells the two apart. There Dy is trivalent, with its 4f electrons held in the core, so their levels are left out of the gap. The learned potential is poor for open 4f shells, so it melted Y in place of Sm, and only the DFT relaxation tells the two apart. There Sm is trivalent, with its 4f electrons held in the core, so their levels are left out of the gap.", "check_against_measurements": "This method missed its check: for six elements, differences between mean shifts were 0.32 V off, where 0.25 was allowed and predicting no change gives 0.44. That supports a large change's direction, and not its size. The other quantities are unchecked. Measured with Dy alone, in other stacks: about −0.25 V from a 1 nm cap, of which an unknown share reached the interface (Van Elshocht et al., Journal of Vacuum Science and Technology B 27, 209, 2009). No measured shift was compared for Sm.", "limits": "There is no silicon channel, gate metal or fixed charge, and the layer was put at the interface by hand. The potentials have no explicit long-range electrostatics. PET-MAD's energies favour large dipoles more than r²SCAN's do, so it probably exaggerates differences between layers. The slab's free faces can set its gap. The melt's height is fixed by an assumed volume for each oxide, which the added thickness mostly repeats.", "note": "This is one small glass. Its step scatters from glass to glass by 0.6 to 1.2 V, depending on the layer, so only the mean of many is a prediction. A state's shares are as our DFT code divides it among the atoms, and another division would give other shares.", "caution": "Some of these results are doubtful; see the notes after them.", "zero_of_the_shifts": "The blank only adds HfO₂ to HfO₂, which should shift nothing, yet its vacuum step lies 0.26 ± 0.05 V from that of the stack with no layer, for an unknown cause. So the zero of these shifts is unsure by about that much, and those from the blank were mostly more negative than the measured ones.", "threshold_shift_of_all_cells_V": {"mean": -0.524, "standard_error": 0.077, "cells": 128, "mean_from_the_stack_with_no_layer": -0.259}, "r2SCAN": {"vacuum_step_hafnia_less_silica_eV": -1.182, "slab_gap_eV": 4.413, "highest_filled_state_shares": {"O": 0.94, "Si": 0.01, "Hf": 0.01, "Sm": 0.02, "Dy": 0.02}, "lowest_empty_state_shares": {"O": 0.4, "Si": 0.0, "Hf": 0.6, "Sm": 0.0, "Dy": 0.0}, "threshold_shift_V": 0.166, "largest_force_left_eV_per_angstrom": 0.096, "dopants": {"Dy": {"effective_coordination_number": 5.31, "oxygen_bond_angstrom": 2.223, "share_of_its_oxygens_on_Si": 0.42, "share_of_its_oxygens_on_Hf": 0.47}, "Sm": {"effective_coordination_number": 5.77, "oxygen_bond_angstrom": 2.34, "share_of_its_oxygens_on_Si": 0.33, "share_of_its_oxygens_on_Hf": 0.56}}, "Si_O_Si_bridges": 43, "oxygens_on_one_Si": 10, "O_O_bonds": 0}, "structure_from_the_learned_potentials": {"cell_angstrom": [10.5, 10.5, 29.0], "elements": "O Si O O O Si Si Si Si O O Si O O O O Si O O O O O O Si O Si O O O O O Si O O O O Si O O Si O O Si O Si Si O O O Si Si Si Si O Si Si O Si O O O Si Si O O O O O O O O O O Hf O O O Hf Hf Hf O O O Hf O O O O Hf Hf Hf Hf O Hf Hf O O O O O Hf Hf O O O Hf Hf Hf O O O O O O O Hf O O O O O O O Hf O O Hf Hf Hf O O Hf O O O O Hf O O O O O O Hf Sm Dy Sm O O Dy O O O O O O O Sm Sm O Dy Dy O O", "tags": "10011101111111000001100011010111011110101011100001010001110100000111000122221112212121111111212211222121222122221112111221121212211122112211221211111111111111111111", "positions_angstrom": [[2.99, 8.929, 11.38], [4.524, 10.298, 5.673], [1.972, 4.996, 6.219], [3.087, 0.076, 9.442], [4.654, 4.496, 10.683], [8.109, 1.276, 10.593], [3.104, 3.962, 6.789], [9.647, 0.766, 15.258], [6.244, 9.16, 10.913], [0.927, 8.243, 10.12], [7.33, 8.005, 10.706], [2.561, 10.46, 10.988], [3.372, 0.985, 11.893], [1.306, 4.841, 13.195], [4.598, 0.019, 7.311], [3.506, 0.895, 5.01], [0.924, 6.164, 6.684], [7.426, 4.479, 6.066], [9.435, 8.549, 8.383], [1.458, 7.25, 12.47], [6.855, 0.282, 11.056], [1.912, 10.171, 6.614], [0.801, 6.593, 8.253], [9.848, 1.529, 6.017], [9.292, 9.743, 15.713], [8.114, 6.6, 11.104], [3.828, 8.836, 5.449], [2.309, 1.398, 15.88], [4.62, 3.964, 6.122], [6.046, 3.065, 12.664], [2.103, 4.057, 10.668], [10.349, 7.492, 9.203], [3.237, 8.404, 7.967], [7.517, 2.656, 9.991], [5.466, 9.133, 12.308], [2.953, 6.46, 10.287], [4.973, 4.257, 12.295], [7.57, 10.186, 7.266], [8.422, 6.629, 12.661], [2.565, 8.672, 6.493], [0.02, 0.621, 13.878], [9.697, 3.078, 6.424], [1.587, 6.315, 13.791], [0.36, 6.628, 14.798], [2.103, 7.632, 11.041], [2.15, 1.126, 5.893], [9.974, 0.565, 7.33], [9.91, 5.659, 6.3], [6.497, 2.114, 6.653], [3.268, 4.895, 9.882], [7.138, 0.727, 6.083], [0.171, 1.184, 12.35], [8.919, 4.444, 6.772], [8.658, 4.427, 8.39], [4.135, 9.626, 8.596], [7.356, 4.168, 9.337], [5.364, 9.189, 9.541], [2.02, 3.736, 12.274], [6.092, 4.233, 8.268], [0.961, 0.199, 11.326], [2.488, 2.455, 6.788], [8.942, 10.105, 8.148], [6.124, 3.7, 6.725], [1.508, 7.546, 6.01], [8.492, 1.073, 5.238], [7.302, 5.279, 10.517], [8.852, 0.316, 9.565], [9.439, 6.592, 10.16], [3.309, 4.565, 8.254], [6.03, 0.002, 5.137], [0.724, 1.404, 5.16], [5.429, 5.536, 13.139], [3.535, 2.742, 22.172], [5.285, 3.858, 22.454], [0.038, 5.268, 21.972], [5.279, 5.229, 23.923], [6.985, 3.962, 18.443], [10.482, 0.099, 19.866], [7.056, 0.055, 19.68], [7.038, 1.275, 23.563], [7.036, 0.019, 21.981], [8.818, 4.183, 20.373], [1.784, 10.479, 23.935], [1.456, 2.411, 17.374], [7.033, 7.992, 22.164], [5.291, 9.363, 20.19], [3.275, 9.182, 18.413], [5.591, 1.14, 14.693], [1.732, 7.924, 18.834], [5.258, 2.814, 18.622], [8.922, 7.989, 18.176], [3.49, 5.388, 19.816], [3.524, 5.269, 21.972], [8.54, 2.753, 17.93], [8.789, 3.857, 22.456], [8.782, 5.232, 23.924], [1.759, 4.1, 20.323], [1.803, 6.62, 20.291], [8.791, 10.48, 23.933], [5.286, 10.48, 23.936], [5.283, 9.11, 22.464], [6.982, 5.338, 19.93], [3.532, 0.018, 21.98], [5.013, 3.099, 16.339], [0.038, 2.742, 22.174], [3.529, 6.52, 23.557], [1.786, 3.86, 22.46], [0.114, 5.132, 19.863], [0.037, 0.02, 21.976], [0.032, 7.994, 22.167], [5.289, 2.422, 23.983], [1.778, 7.672, 23.987], [8.38, 6.649, 19.483], [5.335, 6.447, 19.522], [6.833, 1.399, 17.754], [3.537, 1.273, 23.563], [3.794, 1.371, 18.144], [3.104, 6.589, 18.035], [7.191, 9.143, 18.069], [1.788, 2.422, 23.99], [5.283, 7.67, 23.985], [4.863, 9.705, 16.335], [0.089, 9.159, 18.397], [7.03, 6.523, 23.552], [8.726, 7.026, 16.475], [7.028, 5.268, 21.968], [3.652, 0.068, 19.801], [8.784, 9.11, 22.46], [0.038, 1.271, 23.564], [3.608, 4.013, 18.348], [1.61, 4.16, 16.358], [4.176, 1.077, 16.18], [7.04, 2.743, 22.17], [8.779, 7.672, 23.984], [0.195, 6.516, 18.256], [1.784, 9.444, 20.38], [1.781, 9.11, 22.46], [3.531, 7.993, 22.173], [5.436, 1.341, 20.016], [5.216, 4.042, 20.356], [1.782, 5.23, 23.934], [8.787, 2.423, 23.99], [8.718, 9.368, 20.306], [0.032, 6.524, 23.557], [5.043, 7.97, 17.859], [5.29, 0.941, 12.598], [5.157, 7.431, 14.133], [8.182, 1.399, 14.906], [9.152, 1.507, 11.807], [10.169, 5.25, 16.423], [10.319, 3.749, 18.254], [3.009, 6.483, 14.53], [8.845, 1.274, 19.396], [5.221, 6.615, 16.16], [6.969, 8.526, 14.615], [8.426, 3.83, 16.18], [1.337, 1.334, 19.122], [6.766, 3.11, 14.895], [7.004, 10.186, 15.94], [1.019, 2.518, 12.463], [8.974, 7.835, 14.429], [3.629, 5.118, 16.339], [3.54, 3.629, 12.866], [10.174, 1.635, 16.58]]}, "structure_after_r2SCAN": {"cell_angstrom": [10.5, 10.5, 29.0], "elements": "O Si O O O Si Si Si Si O O Si O O O O Si O O O O O O Si O Si O O O O O Si O O O O Si O O Si O O Si O Si Si O O O Si Si Si Si O Si Si O Si O O O Si Si O O O O O O O O O O Hf O O O Hf Hf Hf O O O Hf O O O O Hf Hf Hf Hf O Hf Hf O O O O O Hf Hf O O O Hf Hf Hf O O O O O O O Hf O O O O O O O Hf O O Hf Hf Hf O O Hf O O O O Hf O O O O O O Hf Sm Dy Sm O O Dy O O O O O O O Sm Sm O Dy Dy O O", "tags": "10011101111111000001100011010111011110101011100001010001110100000111000122221112212121111111212211222121222122221112111221121212211122112211221211111111111111111111", "positions_angstrom": [[2.948, 8.864, 11.414], [4.524, 10.298, 5.673], [1.972, 4.996, 6.219], [3.127, 0.05, 9.508], [4.583, 4.562, 10.695], [8.09, 1.251, 10.554], [3.104, 3.962, 6.789], [9.464, 0.75, 15.187], [6.287, 9.089, 10.783], [0.914, 8.3, 10.057], [7.396, 7.968, 10.55], [2.518, 10.403, 11.032], [3.29, 0.9, 11.998], [1.116, 4.854, 12.92], [4.598, 0.019, 7.311], [3.506, 0.895, 5.01], [0.924, 6.164, 6.684], [7.426, 4.479, 6.066], [9.435, 8.549, 8.383], [1.22, 7.326, 12.426], [6.858, 0.208, 10.947], [1.912, 10.171, 6.614], [0.801, 6.593, 8.253], [9.848, 1.529, 6.017], [9.084, 9.722, 15.615], [8.127, 6.566, 11.035], [3.828, 8.836, 5.449], [1.973, 1.382, 15.64], [4.62, 3.964, 6.122], [5.909, 2.858, 12.382], [2.066, 3.91, 10.561], [10.343, 7.493, 9.186], [3.237, 8.404, 7.967], [7.51, 2.62, 9.929], [5.477, 9.003, 12.145], [2.798, 6.396, 10.347], [4.875, 4.101, 12.247], [7.57, 10.186, 7.266], [8.335, 6.617, 12.6], [2.565, 8.672, 6.493], [-0.108, 0.534, 13.838], [9.697, 3.078, 6.424], [1.373, 6.267, 13.649], [0.182, 6.533, 14.698], [1.991, 7.627, 11.043], [2.15, 1.126, 5.893], [9.974, 0.565, 7.33], [9.91, 5.659, 6.3], [6.497, 2.114, 6.653], [3.194, 4.867, 9.871], [7.138, 0.727, 6.083], [0.1, 1.12, 12.34], [8.919, 4.444, 6.772], [8.658, 4.427, 8.39], [4.135, 9.626, 8.596], [7.357, 4.14, 9.318], [5.4, 9.114, 9.429], [1.905, 3.678, 12.175], [6.092, 4.233, 8.268], [0.91, 0.14, 11.32], [2.488, 2.455, 6.788], [8.942, 10.105, 8.148], [6.124, 3.7, 6.725], [1.508, 7.546, 6.01], [8.492, 1.073, 5.238], [7.298, 5.247, 10.494], [8.894, 0.314, 9.558], [9.491, 6.548, 10.153], [3.309, 4.565, 8.254], [6.03, 0.002, 5.137], [0.724, 1.404, 5.16], [5.451, 5.156, 13.33], [3.143, 2.545, 21.902], [4.893, 3.661, 22.184], [-0.354, 5.071, 21.702], [4.886, 5.032, 23.652], [6.546, 3.888, 18.181], [10.164, -0.053, 19.609], [6.665, -0.077, 19.479], [6.646, 1.078, 23.293], [6.644, -0.178, 21.711], [8.424, 3.92, 19.988], [1.392, 10.282, 23.665], [1.292, 2.374, 17.236], [6.641, 7.795, 21.894], [4.908, 9.211, 19.907], [2.858, 9.079, 18.113], [5.403, 1.141, 14.553], [1.381, 7.763, 18.578], [4.901, 2.64, 18.379], [8.579, 7.86, 18.004], [3.094, 5.191, 19.56], [3.132, 5.072, 21.702], [8.26, 2.76, 17.997], [8.397, 3.66, 22.186], [8.39, 5.035, 23.654], [1.385, 3.922, 20.092], [1.443, 6.439, 20.045], [8.399, 10.282, 23.663], [4.894, 10.283, 23.666], [4.891, 8.913, 22.194], [6.55, 5.222, 19.672], [3.14, -0.179, 21.71], [4.667, 2.978, 16.168], [-0.354, 2.545, 21.904], [3.137, 6.323, 23.287], [1.394, 3.662, 22.19], [-0.224, 5.013, 19.628], [-0.355, -0.177, 21.706], [-0.36, 7.797, 21.897], [4.897, 2.225, 23.713], [1.386, 7.476, 23.717], [8.018, 6.463, 19.261], [4.911, 6.295, 19.353], [6.56, 1.314, 17.718], [3.145, 1.076, 23.293], [3.496, 1.175, 17.806], [2.751, 6.399, 17.795], [6.855, 9.032, 17.877], [1.396, 2.225, 23.72], [4.891, 7.473, 23.715], [4.498, 9.543, 15.911], [-0.247, 9.021, 18.15], [6.638, 6.326, 23.282], [8.472, 6.953, 16.268], [6.636, 5.071, 21.698], [3.19, -0.034, 19.521], [8.392, 8.913, 22.19], [-0.354, 1.074, 23.294], [3.122, 3.751, 18.112], [1.324, 4.05, 16.096], [3.818, 0.938, 15.855], [6.648, 2.546, 21.899], [8.387, 7.475, 23.714], [-0.168, 6.394, 18.06], [1.409, 9.21, 20.133], [1.389, 8.913, 22.19], [3.139, 7.796, 21.903], [4.983, 1.187, 19.802], [4.812, 3.87, 20.09], [1.39, 5.033, 23.664], [8.395, 2.226, 23.72], [8.371, 9.186, 20.043], [-0.361, 6.327, 23.287], [4.714, 7.884, 17.664], [5.275, 0.768, 12.496], [5.027, 7.319, 13.998], [8.032, 1.402, 14.745], [9.097, 1.482, 11.786], [9.905, 5.123, 16.238], [10.138, 3.648, 18.082], [2.819, 6.352, 14.341], [8.56, 1.132, 19.268], [5.019, 6.402, 16.024], [6.845, 8.458, 14.47], [8.2, 3.751, 16.176], [1.2, 1.103, 19.007], [6.524, 3.217, 14.768], [6.775, 10.183, 15.792], [0.95, 2.451, 12.458], [8.883, 7.866, 14.332], [3.356, 4.955, 16.101], [3.401, 3.609, 12.824], [9.963, 1.557, 16.538]]}, "notes_on_the_results": {"known_limit": "Where our DFT code holds a lanthanide's 4f shell in the core, it uses pslibrary's PAW files with an added f projector. That projector was set by agreement with VASP, so a repeat in VASP isn't wholly independent. "}, "run_times": ["melt and quench of 2 cells with the learned potential PET-MAD, 64 runs (164 atoms): 3,714 to 6,602 s each on 4 vCPUs (AMD EPYC).", "r²SCAN relaxation in our DFT code, 128 runs (164 atoms): 125 to 1,239 s each on 16 vCPUs (AMD EPYC, Intel Xeon).", "HSE06 single point in our DFT code, 4 runs (164 atoms): 522 to 854 s each on 16 vCPUs (AMD EPYC, Intel Xeon)."]}